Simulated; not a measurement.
{"formula": "MnFeAl12", "space_group": "Amm2", "property": "core-level shift in X-ray photoemission", "of": {"line": "Fe 2p", "reference": "LaFePO, in space group 129"}, "method": {"name": "r²SCAN without spin–orbit coupling, with a core electron lifted to the Fermi level on one atom in a supercell of 56 atoms, and the valence electrons relaxed (ΔSCF). Our own script subtracts the reference crystal's result", "program": "VASP 6.6.1", "known_error": "Our only tests on magnets were ten lines of Fe, Co, Ni, NiO, Co₃Sn₂S₂, CuBi₂O₄ and VN (to which r²SCAN gives moments), of which divalent Cu's lay 1.5 eV below the measured one, and the others from 0.7 below to 0.4 above, while in ionic oxides without moments most lines were about 1 eV too high."}, "notes": ["A positive shift is a higher binding energy than the reference's. The initial-state part is from the level's depth in the ground state, and the screening part is positive where the hole is screened less well than in the reference. Satellites, vibrations and surfaces are left out.", "The level's depth is from the crystal's own cell, and the screening part from two runs of the supercell with the same settings, with the hole and without. There the hole's atom is a species of its own, and the others may have softer PAW files.", "The reference was calculated at its structure as relaxed in r²SCAN.", "The remaining notes are on the crystal's structure and ground state.", "r²SCAN puts the magnetic metals Cr, Fe and Co too low in energy beside many of their compounds, so one that has been made can seem unstable, most of all where that element is among its competing phases.", "r²SCAN can give a metal moments that are too large, or that the real one lacks, and can choose the wrong order."], "caution": "Some of these results are doubtful; see the notes after them.", "values": {"binding_energy_from_the_fermi_level_eV": 706.97, "binding_energy_shift_eV": 0.17, "initial_state_part_eV": 0.09, "screening_part_eV": 0.08, "counted_from": "the Fermi level", "reference_counted_from": "the Fermi level"}, "structure": {"cell": {"a": 8.72, "b": 7.449, "c": 6.405}, "sites": [["Mn", "2a", 0, 0, 0], ["Fe", "2b", 0.5, 0, 0.0773], ["Al", "4c", 0.1507, 0, 0.6819], ["Al", "4c", 0.3488, 0, 0.3909], ["Al", "4d", 0, 0.1827, 0.3279], ["Al", "4e", 0.5, 0.1828, 0.7484], ["Al", "8f", 0.2513, 0.1752, 0.0359]], "relaxed_in": "r²SCAN", "starting_structure": "a calculated one from the Materials Project"}, "ground_state": {"method": "r²SCAN", "program": "our DFT code", "energy_above_hull_meV_per_atom": 8, "magnetic_order": "antiferromagnetic"}, "notes_on_the_results": {"notes": ["The spins were started in the crystal's antiferromagnetic order. The reference, LaFePO, is calculated with no moments allowed, so any shift includes what the moments themselves do. The calculated moment on Fe, if it is real, would split the line into a multiplet. That is left out, since the level is averaged over both spins, so a spectrum's tallest peak may lie elsewhere. The hole changes its atom's valence moment from 0.5 to 0.1 μB. A real line then has satellites, and this is the energy of its best screened part."]}, "run_times": {"this_property": ["VASP, r²SCAN ground state with its core levels, 2 runs: 13 min (8 atoms, 648 k-points) and 31 min (28 atoms, 240 k-points, spin-polarised) on 16 vCPUs (AMD EPYC).", "VASP, r²SCAN ΔSCF core-level binding energy from a ground state and a core-hole run, 2 runs: 30 min (56 atoms, 32 k-points, spin-polarised) and 51 min (64 atoms, 3×3×3 k-mesh) on 16 vCPUs.", "Together these used 33 vCPU-hours.", "Its runs, timed or not, include those on its reference."]}}